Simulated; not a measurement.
{"formula": "Rb2C3O3N3H", "space_group": "Cmcm", "property": "electric field gradients and quadrupole couplings", "method": {"name": "r²SCAN", "program": "dft", "known_error": "In our tests on 74 crystals, 83 quadrupole couplings of various elements lay typically 10% from the measured ones, and within 25% four times in five, though small ones can be far off."}, "notes": ["The gradients are for atoms at rest. Vzz is the tensor's principal value of largest size. A coupling is the size of eQVzz/h, for the isotope's tabulated quadrupole moment Q (Stone, IAEA, INDC(NDS)-0833, 2021). A site's number counts its element's sites in the structure's order.", "Our tests had no ²H, and no ¹⁴N in a molecule. Where water or a CH₃, NH₃ or NH₄ group turns, a measured coupling is an average, and can be far smaller.", "The remaining notes are on the crystal's structure and ground state.", "The gap in r²SCAN is typically 20 to 30% too narrow, by our tests."], "caution": "Some of these results are doubtful; see the notes after them.", "structure": {"cell": {"a": 13.459, "b": 6.716, "c": 7.272}, "sites": [["Rb", "8e", 0.1768, 0, 0], ["C", "4c", 0, 0.2488, 0.25], ["C", "8g", 0.0901, 0.5421, 0.25], ["O", "4c", 0, 0.0594, 0.25], ["O", "8g", 0.1679, 0.6456, 0.25], ["N", "4c", 0, 0.6402, 0.25], ["N", "8g", 0.0901, 0.3427, 0.25], ["H", "4c", 0, 0.792, 0.25]], "relaxed_in": "r²SCAN", "starting_structure": "a calculated one from the Open Quantum Materials Database"}, "values": {"sites": {"Rb": {"Vzz_1e21_V_per_m2": 1.52, "asymmetry": 0.99, "isotope": "87Rb", "quadrupole_coupling_size_MHz": 4.92, "highest_NQR_line_MHz": 2.83}, "C1": {"Vzz_1e21_V_per_m2": 3.14, "asymmetry": 0.04}, "C2": {"Vzz_1e21_V_per_m2": 2.89, "asymmetry": 0.71}, "O1": {"Vzz_1e21_V_per_m2": -13.4, "asymmetry": 0.77, "isotope": "17O", "quadrupole_coupling_size_MHz": 8.29, "highest_NQR_line_MHz": 2.28}, "O2": {"Vzz_1e21_V_per_m2": -12.9, "asymmetry": 0.78, "isotope": "17O", "quadrupole_coupling_size_MHz": 7.98, "highest_NQR_line_MHz": 2.19}, "N1": {"Vzz_1e21_V_per_m2": -6.47, "asymmetry": 0.2, "Vzz_axis": "along c", "isotope": "14N", "quadrupole_coupling_size_MHz": 3.2, "highest_NQR_line_MHz": 2.56}, "N2": {"Vzz_1e21_V_per_m2": 5.65, "asymmetry": 1.0, "isotope": "14N", "quadrupole_coupling_size_MHz": 2.79, "highest_NQR_line_MHz": 2.79}, "H": {"Vzz_1e21_V_per_m2": 3.05, "asymmetry": 0.17, "isotope": "2H", "quadrupole_coupling_size_MHz": 0.211, "highest_NQR_line_MHz": 0.167}}}, "ground_state": {"method": "r²SCAN", "program": "dft", "energy_above_hull_meV_per_atom": 0, "magnetic_order": "none"}, "notes_on_the_results": {"notes": ["By Löwdin's projections, N1's p orbital along the axis of Vzz holds 1.59 electrons, and the two across it 1.26 each on average; N2's p orbital along the axis of Vzz holds 1.12 electrons, and the two across it 1.49 each on average. These counts move charge from anions to cations, so they compare only between sites with like neighbours, and to about 0.03 electron. In our tests such counts followed large changes of a gradient, but not always those of about 10%.", "Where the asymmetry is near 1, Vzz's sign and axis say little."]}, "run_times": {"this_property": ["r²SCAN single point with electric field gradients (24 atoms, 135 k-points): 7 s on 16 vCPUs (Intel Xeon).", "r²SCAN single point (24 atoms, 135 k-points): 9 s on 16 vCPUs (Intel Xeon).", "Together these used 4.3 vCPU-minutes."]}}